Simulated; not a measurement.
{"formula": "Ni6CuZn", "space_group": "P-6m2", "property": "magnetocrystalline anisotropy and orbital moments", "method": {"name": "r²SCAN with spin–orbit coupling, in the projected form, by second variation, summed by tetrahedra, without the spins' canting", "program": "dft", "known_error": "On 20 ferromagnetic metals in our tests, given their measured structures and orders, it had the measured easy direction for 16 and the anisotropy constant within a factor of two for 10, but another order can reverse its sign. r²SCAN has no unique form for spins that can tilt. On 60 random magnets with small cells, in the DFT code but with smearing, older PAW data and coarser k-meshes, the spin–orbit part in its multicollinear form, which we trust less, differed from the projected form's by a median of 21%, and had the other sign for 6."}, "notes": ["The anisotropy is for 0 K, and includes the dipolar energy. We haven't tested the orbital moments against measurements.", "An element's sites are numbered as they come in the structure.", "The remaining notes are on the crystal's structure and ground state.", "r²SCAN can give a metal moments that are too large, or that the real one lacks, and can choose the wrong order."], "caution": "Some of these results are doubtful; see the notes after them.", "structure": {"cell": {"a": 4.968, "c": 4.069}, "sites": [["Ni", "3j", 0.5029, 0.4971, 0], ["Ni", "3k", 0.8325, 0.1675, 0.5], ["Cu", "1a", 0, 0, 0], ["Zn", "1d", "1/3", "2/3", 0.5]], "relaxed_in": "r²SCAN", "starting_structure": "a calculated one from the Alexandria database"}, "values": {"anisotropy_constant_MJ_per_m3": -0.056, "anisotropy_energy_meV_per_magnetic_atom": -0.0051, "easy_plane_at_right_angles_to": "c", "direction_is_clear_of_the_k_point_error": false, "spin_magnetisation_T": 0.43, "orbital_moments_μB": {"spins along c": {"Ni1": 0.043, "Ni2": 0.038}, "spins along a": {"Ni1": 0.042, "Ni2": 0.042}}}, "ground_state": {"method": "r²SCAN", "program": "dft", "energy_above_hull_meV_per_atom": 49, "magnetic_order": "ferromagnetic"}, "notes_on_the_results": {"notes": ["Spin–orbit coupling is added to the collinear state by second variation. In r²SCAN the spin moments within atomic spheres are Ni1 0.60, Ni2 0.59, Zn −0.03 μB.", "The spins come out lying in the plane at right angles to c. Along c they cost 0.0051 meV per magnetic atom more, so K = −0.056 MJ/m³, to within about 0.041 from the k-points and how they are summed. K is too near its error, so which direction is easier isn't settled.", "In meV per magnetic atom, the energy along a less that along c is made of −0.0126 from spin–orbit coupling in second variation with smearing, +0.0073 from removing the smearing and +0.0002 from the dipolar fields between the atoms (without a sample's shape). Half the change in each element's spin–orbit energy is Ni −0.0168, Cu +0.0034, Zn +0.0015. That splits what two elements cause together equally between them, and would add up to the first part if second order were exact. The shares leave out what removing the smearing adds, so they are at best a rough guide to which element causes the anisotropy.", "Orbital moments are means over a site's atoms, projected on orthogonalised (Löwdin) atomic orbitals, in second variation, and positive where parallel to the atom's spin.", "The anisotropy field 2|K|/M would be 0.328 T, but no field, magnetic hardness or energy product is given as a value, since K's sign isn't settled.", "The dipolar part is summed over the spin density of the run without spin–orbit coupling. It leaves out each atom's field on itself, taking an atom to be all the points that lie nearest to it.", "In its projected form, r²SCAN sees the spin density only along the direction that is being tested, so a tilt of the spins away from that direction has no exchange field. Symmetry lets the spins cant when they lie along some of these directions. The projected form leaves out the energy of that canting, which can exceed the whole anisotropy, and reverse its sign.", "The finest k-mesh has 15,552 points. The directions' energies are summed on it by tetrahedra, which have no smearing but converge more slowly with the k-mesh. The density, the spin and orbital moments and the elements' shares have a Gaussian smearing of 0.1 eV. The PAW data and the cutoff, of 528 eV, are the defaults of the DFT code."]}, "run_times": {"this_property": ["r²SCAN single point (8 atoms, 576 k-points, spin-polarised): 22 s on 4 vCPUs (Intel Xeon).", "NumPy and SciPy, dipolar sum over the spin density: 2 s on 4 vCPUs (Intel Xeon).", "r²SCAN single point with force-theorem magnetic anisotropy, continued from the converged state, 2 runs (8 atoms, 576 k-points, spin-polarised): 3.1 min (4,608-point k-mesh for the non-self-consistent bands) and 7.5 min (15,552-point k-mesh for the non-self-consistent bands) on 4 vCPUs (Intel Xeon).", "Together these used 44 vCPU-minutes."]}}